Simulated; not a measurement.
{"formula": "SnH2I2", "space_group": "C2/m", "property": "effective masses", "method": {"name": "r²SCAN+rVV10 without spin–orbit coupling or phonons, as the bare bands' conductivity masses, averaged over each edge's carriers at 300 K", "program": "The DFT code and BoltzTraP2 26.3.1", "known_error": "In our tests against HSE06 with spin–orbit coupling, r²SCAN's mean masses were 8% off for the electrons of 12 semiconductors and 13% off for the holes of nine, which were mostly too light."}, "notes": ["A carrier's mass is the harmonic mean over directions.", "The distance to the next band is the least at one k-point, among the states within 0.1 eV of the edge.", "Spin–orbit coupling on its heavy atoms can change the masses markedly.", "Coordinates of k are in the reciprocal axes of the conventional cell.", "The remaining notes are on the crystal's structure and ground state.", "The gap in r²SCAN+rVV10 is typically 20 to 30% too narrow, by our tests."], "values": {"electron_mass_mₑ": 0.54, "electron_masses_by_direction_mₑ": {"along b": 0.29, "at 12° from [101]": 0.51, "at 12° from [10−1]": 6.3}, "electron_density_of_states_mass_mₑ": 0.97, "effective_density_of_conduction_states_at_300_K_per_cm3": 2.4e+19, "conduction_bottom_at": "zone-boundary point k = (0, 1, 0)", "distance_to_the_next_conduction_band_eV": 1.06, "hole_mass_mₑ": 0.74, "hole_masses_by_direction_mₑ": {"along b": 0.54, "at 7° from [10−1]": 0.62, "at 7° from [101]": 1.7}, "hole_density_of_states_mass_mₑ": 1.2, "effective_density_of_valence_states_at_300_K_per_cm3": 3.4e+19, "valence_top_at": "near k = (0.2, 0, 0.12)", "distance_to_the_next_valence_band_eV": 0.78}, "structure": {"cell": {"a": 7.65, "b": 11.916, "c": 7.613, "beta": 112.3}, "sites": [["Sn", "4g", 0, 0.1615, 0], ["H", "4i", 0.3262, 0, 0.3428], ["H", "4i", 0.3769, 0, 0.276], ["I", "8j", 0.2492, 0.1757, 0.7482]], "relaxed_in": "r²SCAN+rVV10", "starting_structure": "a calculated one from the Open Quantum Materials Database"}, "ground_state": {"method": "r²SCAN+rVV10", "program": "dft", "energy_above_hull_meV_per_atom": 65, "magnetic_order": "none"}, "run_times": {"this_property": ["r²SCAN+rVV10 single point with band energies, 6 runs (10 atoms, 30 k-points): from 8 s (bands at 55 k-points) to 28 s (bands at 287 k-points) on 16 vCPUs (Intel Xeon), summing to 97 s.", "r²SCAN+rVV10 single point with band energies (10 atoms, 30 k-points, bands at 1 k-point): 9 s on 4 vCPUs (Intel Xeon).", "BoltzTraP2, band interpolation and Boltzmann transport (10 atoms, 2 bands, 799 irreducible k-points): 23 s on 4 vCPUs (AMD EPYC).", "Together these used 28 vCPU-minutes."]}}